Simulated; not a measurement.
{"material": "amorphous SiO₂/largely crystalline HfO₂ with an oxide layer of 75% Sc and 25% Nb", "family": "dipole layers between amorphous silica and largely crystalline hafnia", "design": {"dopant": "Sc", "codopant": "Nb", "share": 25}, "added_cations_1e14_per_cm2": {"Nb": 1.81, "Sc": 5.44}, "method": "Learned potentials made this structure. NEP89 quenched the two films, and PET-MAD relaxed them, and then, with every mass set to 25 u, melted the middle of the stack at 5000 K, held it at 3200 K for 4.5 ps, cooled it to 1400 K in 9 ps and then to 100 K, and relaxed it. r²SCAN at 500 eV (PAW, Γ point, dipole correction) then relaxed it for up to 12 steps, towards 0.12 eV/Å. Atoms tagged 0 stayed where the potentials put them, and those tagged 2 moved as one body. The undoped stacks' and crystalline oxides' values were calculated beforehand in the DFT code, with the same PAW files. A threshold shift is the vacuum step of a blank, which is the same stack with a layer of HfO₂, less this stack's.", "check_against_measurements": "This method missed its check: for six elements, differences between mean shifts were 0.32 V off, where 0.25 was allowed and predicting no change gives 0.44. That supports a large change's direction, and not its size. The other quantities are unchecked. No measured shift was compared for Nb. Measured with Sc alone, in other stacks: −0.05 V for a whole film of its oxide, with fixed charge taken out (Adachi et al., ECS Transactions 11(4), 157, 2007).", "limits": "There is no silicon channel, gate metal or fixed charge, and the layer was put at the interface by hand. The potentials have no explicit long-range electrostatics. PET-MAD's energies favour large dipoles more than r²SCAN's do, so it probably exaggerates differences between layers. The slab's free faces can set its gap. The melt's height is fixed by an assumed volume for each oxide, which the added thickness mostly repeats.", "note": "This is one small glass. Its step scatters from glass to glass by 0.6 to 1.2 V, depending on the layer, so only the mean of many is a prediction. A state's shares are as the DFT code divides it among the atoms, and another division would give other shares.", "zero_of_the_shifts": "The blank only adds HfO₂ to HfO₂, which should shift nothing, yet its vacuum step lies 0.26 ± 0.05 V from that of the stack with no layer, for an unknown cause. So the zero of these shifts is unsure by about that much, and those from the blank were mostly more negative than the measured ones. This layer's mean shift is negative from the blank and positive from the stack with no layer, so the calculation doesn't show which way it moves a threshold.", "threshold_shift_of_all_cells_V": {"mean": -0.209, "standard_error": 0.058, "cells": 128, "mean_from_the_stack_with_no_layer": 0.055}, "r2SCAN": {"vacuum_step_hafnia_less_silica_eV": -1.531, "slab_gap_eV": 3.96, "highest_filled_state_shares": {"O": 0.95, "Si": 0.02, "Hf": 0.0, "Sc": 0.02, "Nb": 0.01}, "lowest_empty_state_shares": {"O": 0.3, "Si": 0.01, "Hf": 0.06, "Sc": 0.24, "Nb": 0.39}, "threshold_shift_V": -0.324, "largest_force_left_eV_per_angstrom": 0.077, "dopants": {"Nb": {"effective_coordination_number": 3.97, "oxygen_bond_angstrom": 1.886, "share_of_its_oxygens_on_Si": 0.4, "share_of_its_oxygens_on_Hf": 0.1}, "Sc": {"effective_coordination_number": 4.6, "oxygen_bond_angstrom": 2.061, "share_of_its_oxygens_on_Si": 0.38, "share_of_its_oxygens_on_Hf": 0.5}}, "Si_O_Si_bridges": 42, "oxygens_on_one_Si": 12, "O_O_bonds": 0}, "structure_from_the_learned_potentials": {"cell_angstrom": [10.5, 10.5, 29.0], "elements": "O O O O O O O O O O Si O O Si O Si O Si Si Si O O Si O Si Si O O O O O O O O O Si Si Si Si O O O O Si Si Si Si O O O O O O Si O Si Si Si O Si Si O O O Si O O O O O O O Hf O O Hf O O O Hf Hf O Hf O Hf Hf Hf Hf O Hf O O Hf O O O Hf Hf Hf O O O O O O O O O O O O Hf Hf O Hf Hf O O O Hf O O Hf O O O O O Hf O O O O O O Hf O O Hf O O O O Hf Sc Sc O O O O Sc O O Sc O O O O Sc Nb Sc O Nb O O O", "tags": "0000001010011001100101110011100000010111111100110101001010111010101111111112112222111122112121221122222111122212112212111111212121221221221122221111111111111111111111", "positions_angstrom": [[5.554, 1.892, 6.24], [6.562, 4.452, 5.732], [10.26, 9.547, 7.677], [0.335, 1.472, 8.796], [4.855, 10.169, 7.604], [3.696, 0.195, 5.264], [1.191, 4.287, 10.237], [0.95, 10.071, 5.35], [0.852, 6.71, 14.328], [6.982, 8.707, 7.705], [5.445, 3.518, 6.534], [3.36, 7.388, 13.519], [4.617, 0.822, 11.627], [2.313, 3.588, 6.168], [0.058, 5.784, 7.943], [4.264, 6.433, 9.532], [3.031, 1.386, 18.063], [0.138, 5.9, 6.328], [1.889, 1.726, 8.4], [4.537, 7.456, 12.411], [4.656, 7.613, 8.51], [2.793, 5.881, 8.978], [2.284, 6.186, 13.905], [7.852, 4.147, 10.044], [2.177, 0.62, 5.724], [10.296, 10.442, 9.006], [3.024, 2.91, 11.711], [2.024, 0.427, 12.024], [8.589, 2.41, 11.618], [8.821, 9.131, 5.647], [3.919, 3.954, 6.076], [5.776, 3.847, 8.124], [0.394, 7.495, 5.979], [2.238, 0.575, 7.332], [6.264, 9.827, 5.464], [5.736, 10.117, 11.458], [7.304, 8.705, 6.092], [3.141, 1.38, 11.223], [1.16, 5.687, 9.32], [2.948, 5.442, 15.193], [8.879, 0.275, 9.794], [7.133, 4.23, 12.752], [3.932, 7.119, 10.967], [1.693, 3.921, 11.773], [7.601, 5.665, 6.174], [6.919, 4.729, 8.928], [8.61, 0.83, 11.314], [5.258, 8.918, 12.445], [7.612, 5.646, 7.796], [5.663, 5.59, 9.726], [9.173, 5.46, 5.728], [9.959, 0.388, 12.179], [2.057, 3.175, 7.715], [10.387, 9.056, 6.135], [0.747, 9.701, 10.091], [5.102, 0.3, 6.12], [5.964, 4.968, 13.572], [5.566, 8.991, 8.47], [0.667, 3.067, 12.639], [0.737, 9.948, 11.682], [8.282, 3.997, 11.62], [7.103, 7.134, 5.637], [5.694, 6.372, 12.786], [1.957, 2.213, 5.301], [9.975, 1.142, 16.262], [1.336, 4.87, 5.818], [5.76, 9.566, 9.953], [9.376, 5.145, 11.903], [2.189, 5.245, 12.574], [0.587, 6.778, 10.356], [2.873, 1.401, 9.64], [7.199, 0.205, 11.829], [4.783, 2.825, 18.441], [0.305, 1.141, 17.72], [8.345, 9.554, 19.846], [1.387, 7.183, 22.204], [8.904, 7.511, 13.624], [4.886, 6.905, 20.078], [8.387, 5.817, 23.68], [10.137, 4.518, 23.309], [4.89, 1.934, 22.207], [4.89, 5.814, 23.676], [9.99, 5.283, 19.62], [8.356, 6.822, 20.047], [1.368, 2.884, 18.45], [8.428, 8.014, 18.318], [6.635, 9.766, 23.306], [6.64, 4.521, 23.307], [3.975, 6.408, 17.714], [6.672, 0.198, 19.617], [6.636, 8.294, 21.914], [3.044, 4.038, 18.042], [1.386, 1.932, 22.208], [10.037, 9.284, 18.12], [1.386, 8.623, 23.729], [8.385, 0.565, 23.683], [5.022, 8.096, 18.449], [10.088, 0.211, 19.585], [10.135, 9.768, 23.307], [3.138, 3.043, 21.922], [10.138, 3.044, 21.921], [8.384, 8.623, 23.726], [4.891, 3.374, 23.733], [10.034, 3.706, 18.184], [1.357, 9.655, 19.791], [6.652, 9.352, 17.925], [1.792, 7.014, 19.887], [4.884, 0.564, 23.679], [10.137, 8.294, 21.917], [3.137, 8.295, 21.917], [4.584, 3.058, 16.359], [8.387, 7.182, 22.202], [4.509, 5.039, 16.196], [10.218, 6.732, 18.271], [4.886, 7.182, 22.202], [3.138, 4.518, 23.309], [1.301, 1.697, 20.072], [1.388, 5.813, 23.677], [8.815, 7.773, 16.271], [3.152, 5.506, 19.57], [1.359, 4.419, 19.853], [6.342, 1.468, 18.032], [1.234, 8.21, 18.272], [4.962, 9.574, 19.898], [8.388, 3.375, 23.733], [8.414, 1.599, 19.877], [10.134, 5.765, 21.721], [3.239, 9.146, 18.123], [8.387, 1.931, 22.208], [4.828, 4.319, 19.902], [1.387, 3.372, 23.736], [3.13, 0.516, 21.722], [8.422, 1.18, 16.75], [3.137, 5.767, 21.722], [10.133, 0.516, 21.723], [3.173, 0.124, 19.67], [4.887, 8.622, 23.73], [6.634, 0.516, 21.722], [6.576, 5.449, 19.591], [6.663, 6.832, 18.074], [1.384, 0.563, 23.681], [6.639, 5.766, 21.719], [6.64, 3.045, 21.919], [3.136, 9.769, 23.307], [4.477, 2.071, 14.66], [10.428, 8.318, 14.955], [4.673, 0.176, 16.093], [6.436, 1.551, 14.748], [6.891, 9.312, 15.13], [1.532, 8.722, 16.315], [2.704, 10.447, 16.365], [8.57, 7.806, 10.921], [6.244, 5.636, 15.111], [0.772, 1.613, 13.899], [0.589, 8.619, 12.546], [10.345, 10.475, 15.178], [6.407, 4.086, 17.97], [8.217, 4.296, 19.8], [7.485, 7.431, 14.902], [6.571, 0.328, 16.08], [8.098, 2.888, 18.277], [4.784, 3.953, 13.925], [9.8, 7.062, 11.84], [10.488, 2.465, 15.505], [2.588, 1.232, 14.782], [4.808, 1.595, 20.092]]}, "structure_after_r2SCAN": {"cell_angstrom": [10.5, 10.5, 29.0], "elements": "O O O O O O O O O O Si O O Si O Si O Si Si Si O O Si O Si Si O O O O O O O O O Si Si Si Si O O O O Si Si Si Si O O O O O O Si O Si Si Si O Si Si O O O Si O O O O O O O Hf O O Hf O O O Hf Hf O Hf O Hf Hf Hf Hf O Hf O O Hf O O O Hf Hf Hf O O O O O O O O O O O O Hf Hf O Hf Hf O O O Hf O O Hf O O O O O Hf O O O O O O Hf O O Hf O O O O Hf Sc Sc O O O O Sc O O Sc O O O O Sc Nb Sc O Nb O O O", "tags": "0000001010011001100101110011100000010111111100110101001010111010101111111112112222111122112121221122222111122212112212111111212121221221221122221111111111111111111111", "positions_angstrom": [[5.554, 1.892, 6.24], [6.562, 4.452, 5.732], [10.26, 9.547, 7.677], [0.335, 1.472, 8.796], [4.855, 10.169, 7.604], [3.696, 0.195, 5.264], [1.249, 4.196, 10.128], [0.95, 10.071, 5.35], [0.826, 6.512, 14.043], [6.982, 8.707, 7.705], [5.445, 3.518, 6.534], [3.415, 7.238, 13.519], [4.664, 0.769, 11.661], [2.313, 3.588, 6.168], [0.058, 5.784, 7.943], [4.284, 6.414, 9.51], [3.22, 1.118, 17.781], [0.138, 5.9, 6.328], [1.889, 1.726, 8.4], [4.558, 7.384, 12.378], [4.656, 7.613, 8.51], [2.85, 5.82, 8.923], [2.301, 6.025, 13.755], [7.85, 4.051, 9.99], [2.177, 0.62, 5.724], [10.296, 10.442, 9.006], [3.085, 2.82, 11.673], [2.069, 0.342, 11.958], [8.611, 2.331, 11.592], [8.821, 9.131, 5.647], [3.919, 3.954, 6.076], [5.776, 3.847, 8.124], [0.394, 7.495, 5.979], [2.238, 0.575, 7.332], [6.264, 9.827, 5.464], [5.773, 10.043, 11.472], [7.304, 8.705, 6.092], [3.192, 1.299, 11.178], [1.219, 5.63, 9.261], [2.824, 5.177, 15.042], [8.874, 0.235, 9.776], [7.179, 4.169, 12.676], [3.93, 7.107, 10.937], [1.762, 3.844, 11.652], [7.601, 5.665, 6.174], [6.919, 4.729, 8.928], [8.633, 0.755, 11.305], [5.255, 8.857, 12.448], [7.612, 5.646, 7.796], [5.694, 5.594, 9.736], [9.173, 5.46, 5.728], [10.005, 0.321, 12.128], [2.057, 3.175, 7.715], [10.387, 9.056, 6.135], [0.761, 9.659, 10.04], [5.102, 0.3, 6.12], [5.986, 4.887, 13.459], [5.566, 8.991, 8.47], [0.714, 3.026, 12.522], [0.769, 9.872, 11.628], [8.324, 3.915, 11.547], [7.103, 7.134, 5.637], [5.734, 6.301, 12.687], [1.957, 2.213, 5.301], [10.156, 0.935, 16.052], [1.336, 4.87, 5.818], [5.766, 9.551, 9.956], [9.43, 5.046, 11.794], [2.33, 5.167, 12.378], [0.73, 6.71, 10.337], [2.909, 1.35, 9.604], [7.246, 0.097, 11.841], [4.991, 2.537, 18.155], [0.485, 0.86, 17.496], [8.538, 9.246, 19.58], [1.591, 6.85, 21.922], [8.94, 7.422, 13.45], [5.083, 6.596, 19.8], [8.591, 5.484, 23.398], [10.341, 4.185, 23.027], [5.093, 1.601, 21.925], [5.093, 5.481, 23.394], [10.213, 4.995, 19.341], [8.574, 6.505, 19.774], [1.572, 2.603, 18.176], [8.627, 7.728, 18.073], [6.839, 9.434, 23.024], [6.844, 4.188, 23.025], [4.088, 6.186, 17.462], [6.868, -0.109, 19.336], [6.84, 7.961, 21.632], [3.242, 3.797, 17.712], [1.59, 1.599, 21.926], [10.247, 8.988, 17.864], [1.59, 8.29, 23.447], [8.589, 0.232, 23.402], [5.212, 7.815, 18.184], [10.301, -0.097, 19.32], [10.339, 9.435, 23.025], [3.342, 2.711, 21.641], [10.341, 2.711, 21.639], [8.588, 8.291, 23.444], [5.094, 3.041, 23.452], [10.242, 3.426, 17.938], [1.572, 9.349, 19.506], [6.834, 9.073, 17.65], [1.949, 6.697, 19.634], [5.088, 0.232, 23.397], [10.341, 7.961, 21.635], [3.341, 7.962, 21.635], [4.779, 2.787, 16.093], [8.59, 6.849, 21.92], [4.446, 4.755, 15.951], [10.422, 6.436, 17.978], [5.09, 6.85, 21.92], [3.342, 4.185, 23.027], [1.517, 1.389, 19.795], [1.592, 5.48, 23.396], [8.984, 7.565, 16.05], [3.35, 5.227, 19.298], [1.587, 4.103, 19.579], [6.516, 1.166, 17.751], [1.439, 7.914, 17.986], [5.16, 9.264, 19.641], [8.592, 3.042, 23.452], [8.606, 1.284, 19.61], [10.338, 5.432, 21.44], [3.445, 8.885, 17.835], [8.591, 1.598, 21.927], [5.006, 4.02, 19.61], [1.59, 3.039, 23.455], [3.334, 0.183, 21.441], [8.601, 0.926, 16.499], [3.341, 5.434, 21.441], [10.337, 0.183, 21.442], [3.374, -0.166, 19.383], [5.091, 8.289, 23.448], [6.838, 0.183, 21.441], [6.782, 5.139, 19.314], [6.858, 6.546, 17.823], [1.588, 0.231, 23.399], [6.843, 5.433, 21.437], [6.844, 2.712, 21.638], [3.34, 9.436, 23.025], [4.645, 1.858, 14.371], [10.526, 8.18, 14.722], [4.832, -0.048, 15.791], [6.605, 1.364, 14.482], [7.057, 9.113, 14.881], [1.698, 8.474, 16.041], [2.878, 10.214, 16.078], [8.673, 7.692, 10.756], [6.236, 5.501, 15.003], [0.937, 1.542, 13.741], [0.652, 8.543, 12.481], [10.569, 10.325, 14.941], [6.642, 3.763, 17.746], [8.437, 4.002, 19.553], [7.584, 7.212, 14.769], [6.73, 0.13, 15.814], [8.317, 2.606, 18.037], [4.796, 3.864, 13.781], [9.865, 6.955, 11.732], [10.656, 2.305, 15.378], [2.744, 1.114, 14.603], [5.007, 1.29, 19.804]]}, "run_times": ["melt and quench of 2 cells with the learned potential PET-MAD, 64 runs (166 atoms): 2,977 to 4,756 s each on 4 vCPUs (AMD EPYC, Intel Xeon).", "r²SCAN relaxation, 128 runs (166 atoms): 106 to 1,069 s each on 16 vCPUs (AMD EPYC, Intel Xeon).", "HSE06 single point, 4 runs (166 atoms): 467 to 502 s each on 16 vCPUs (AMD EPYC)."]}